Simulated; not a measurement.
{"formula": "MgAs4", "space_group": "P4_12_12", "property": "self-trapping of a carrier as a small polaron", "of": {"carrier": "electron"}, "method": {"name": "r²SCAN supercell at one k-point, searched from several distortions in PBEsol, with the carrier's self-interaction avoided by taking its energy from an orbital of the distorted, neutral cell and its forces from a run with a twentieth of it", "program": "VASP 6.6.1, with our DFT code for the permittivities", "known_error": "In 34 cases in oxides and halides, of which only three were free holes, it agreed with measurement on whether a carrier traps itself."}, "notes": ["A starting distortion around a single atom was calculated for Mg, and for no other element.", "The remaining notes are on the crystal's structure and ground state.", "The gap in r²SCAN is typically 20 to 30% too narrow, by our tests."], "structure": {"cell": {"a": 5.435, "c": 15.895}, "sites": [["Mg", "4a", 0.1974, 0.1974, 0], ["As", "8b", 0.0205, 0.9007, 0.1251], ["As", "8b", 0.0692, 0.676, 0.7975]], "relaxed_in": "r²SCAN", "starting_structure": "a measured one from the Crystallography Open Database"}, "values": {"trapping_energy_eV": 0.0}, "ground_state": {"method": "r²SCAN", "program": "our DFT code", "energy_above_hull_meV_per_atom": 0, "magnetic_order": "none"}, "notes_on_the_results": {"notes": ["The supercell has 80 atoms, and its images lie 10.9 Å apart. In that cell, at one mean-value k-point, away from Γ, VASP relaxed three starting distortions with PBEsol, in which none bound the electron, and then the likeliest of them with r²SCAN. In r²SCAN, at that k-point, the undistorted cell's lowest empty orbital is 96% on As, counting only what lies within spheres about the atoms, which would miss much of it if it is s-like.", "No self-trapped electron was found. From the likeliest starting structure it spread too far to count as localised in both functionals, even when the forces that it exerts on the atoms were artificially increased. So the trapping energy is given as 0. A large polaron, wider than the cell, isn't ruled out."]}, "run_times": {"this_property": ["Our DFT code, r²SCAN single point (20 atoms, 18 k-points): 17 s on 4 vCPUs (Intel Xeon).", "Our DFT code, r²SCAN DFPT Γ-point phonons, permittivity and Born charges with their ground state (20 atoms, 50 k-points, further k-points of its own for the field's response): 3.2 min on 16 vCPUs (AMD EPYC).", "pydefect, finite-size charge corrections: 2 s on 4 vCPUs (AMD EPYC)."]}}